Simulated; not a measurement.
{"formula": "CdMn2SnCl8", "space_group": "P2/m", "property": "relaxed structure and formation energy", "method": {"name": "r²SCAN+U+rVV10 (U = 1.7 eV on Mn)", "program": "dft", "known_error": "On oxides and halides with a U in our tests, it missed measured formation enthalpies by 0.03 eV per atom and volumes by 2% on average. Its competing phases and elements may have used any of our builds. Put on one zero, their energies agreed within 0.13 meV per atom in nine of ten, but about one magnetic run in fifty ended in another state."}, "notes": ["A learned potential took the relaxation's first steps, and DFT finished it. No distortion of lower symmetry was looked for, except any that an order of spins or orbitals brings, so the crystal may be unstable against one.", "The values with spin–orbit coupling rest on a further run, with no atom moved and the spins started along c. All the others leave it out.", "The hull is built from a list of measured and predicted phases of these elements, in the same method. Most of those were relaxed by a learned potential and then loosely by DFT, which in a few left the potential's cell as it was.", "The energies of the metals with a U, and of O₂, F₂ and Cl₂, each have a shift that is fitted to measured formation enthalpies.", "A label such as Cl1 counts that element's sites, in the structure's order.", "The formation energy is relative to hcp Cd, Mn's fitted energy, grey Sn and Cl₂'s fitted energy.", "Our list of phases has no other structure of this formula, so none was compared.", "Its gap is called direct or indirect in the zone of the magnetic cell, which is twice as large as the crystal's primitive cell and folds its bands.", "In our tests on five chlorides and bromides, the gap in r²SCAN with a U was up to 1.5 eV too narrow.", "r²SCAN+U+rVV10 can choose the wrong magnetic order, or give one to a crystal that really has none."], "structure": {"cell": {"a": 5.982, "b": 7.797, "c": 6.317, "beta": 90.38}, "sites": [["Cd", "1a", 0, 0, 0], ["Mn", "2l", 0.5, 0.2432, 0.5], ["Sn", "1b", 0, 0.5, 0], ["Cl", "2m", 0.2645, 0, 0.6551], ["Cl", "2n", 0.276, 0.5, 0.6401], ["Cl", "4o", 0.2565, 0.2338, 0.1697]], "relaxed_in": "r²SCAN+U+rVV10 (U = 1.7 eV on Mn)", "before_relaxation": {"source": "a calculated one from the Alexandria database", "space_group": "P2/m", "cell": {"a": 6.126, "b": 7.862, "c": 6.395, "beta": 90.4}, "sites": [["Cd", "1a", 0, 0, 0], ["Mn", "2l", 0.5, 0.2433, 0.5], ["Sn", "1b", 0, 0.5, 0], ["Cl", "2m", 0.2813, 0, 0.6621], ["Cl", "2n", 0.2916, 0.5, 0.6511], ["Cl", "4o", 0.244, 0.2353, 0.1824]]}}, "values": {"formation_energy_eV_per_atom": -1.397, "energy_above_hull_meV_per_atom": 45, "band_gap_eV": 3.01, "gap_is_direct": false, "least_direct_gap_eV": 3.17, "density_g_per_cm3": 3.52, "volume_Å3_per_atom": 24.55, "magnetic_order": "antiferromagnetic", "kind_of_order_is_decided_in_this_method": true, "net_moment_μB_per_formula_unit": 0.0, "formation_energy_with_spin_orbit_eV_per_atom": -1.393, "band_gap_with_spin_orbit_eV": 3.01, "dimensions_of_bonding": 3, "is_polar": false, "nearest_neighbours_Å": {"Mn–Cl": 2.54, "Cd–Cl": 2.61, "Sn–Cl": 2.79}, "neighbours": {"Cd": "6 Cl (4 at 2.61 and 2 at 2.70 Å) [CdCl₆ octahedron]", "Mn": "6 Cl (2 at 2.54, 2 at 2.56 and 2 at 2.57 Å) [MnCl₆ octahedron, angles 78 to 99°]", "Sn": "6 Cl (4 at 2.79 and 2 at 2.82 Å) [SnCl₆ octahedron, angles 84 to 96°]", "Cl1": "2 Mn at 2.56 Å and 1 Cd at 2.70 Å", "Cl2": "2 Mn at 2.57 Å and 1 Sn at 2.82 Å", "Cl3": "1 Mn at 2.54 Å, 1 Cd at 2.61 Å and 1 Sn at 2.79 Å"}, "shortest_distances_of_other_pairs_Å": {"Mn–Mn": 3.79, "Cd–Sn": 3.9}, "lowest_mixture_of_other_formulas": [{"formula": "MnCl2", "space_group": "R-3m", "share_of_atoms": 0.5, "formation_energy_eV_per_atom": -1.635, "structure_is_from": "the Materials Project"}, {"formula": "CdCl2", "space_group": "R-3m", "share_of_atoms": 0.25, "formation_energy_eV_per_atom": -1.354, "structure_is_from": "the Materials Project"}, {"formula": "SnCl2", "space_group": "Pnma", "share_of_atoms": 0.25, "formation_energy_eV_per_atom": -1.144, "structure_is_from": "the Materials Project"}], "energy_above_that_mixture_meV_per_atom": 45}, "notes_on_the_results": {"notes": ["Through its 6 Cl, Cd shares edges with 2 Sn, and corners with 8 Mn. Through its 6 Cl, Mn shares edges with 2 Mn, and corners with 4 Cd and 4 Sn. Through its 6 Cl, Sn shares edges with 2 Cd, and corners with 8 Mn.", "Occupations of the d shells' natural orbitals, out of 1 for each spin, with U = 1.7 eV on Mn: Mn, majority 1.00 × 3, 0.99 × 2 and minority 0.09 × 2, 0.03, 0.02 × 2."]}, "run_times": {"relaxation_and_ground_state": ["The learned potential PET-OMat, first guess at the structure, which DFT may not use (12 atoms): 17 s on 4 vCPUs (AMD EPYC).", "r²SCAN+U+rVV10 single point, 5 runs (12 atoms, spin-polarised): from 15 s (24 k-points, light settings) to 20 s (36 k-points) on 4 vCPUs, summing to 88 s.", "r²SCAN+U+rVV10 single point, 17 runs (spin-polarised): from 6 s (24 atoms, 12 k-points, light settings) to 34 s (24 atoms, 80 k-points) on 16 vCPUs (Intel Xeon), summing to 3.7 min.", "r²SCAN+U+rVV10 relaxation (12 atoms, 36 k-points, spin-polarised, 6 steps): 16 s on 16 vCPUs (Intel Xeon).", "r²SCAN+U+rVV10 single point with band energies, 4 runs (24 atoms, spin-polarised): from 18 s (12 k-points, bands at 13 k-points) to 66 s (80 k-points, bands at 39 k-points) on 16 vCPUs (Intel Xeon), summing to 3.1 min.", "r²SCAN+U+rVV10+SOC single point with band energies (24 atoms, 12 k-points, bands at 13 k-points): 51 s on 16 vCPUs (Intel Xeon).", "Together these used 2.2 vCPU-hours."]}}